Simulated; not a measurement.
{"formula": "Ti6IrZn", "space_group": "Pm-3", "property": "Mössbauer parameters", "of": {"nucleus": "193Ir"}, "method": {"name": "r²SCAN", "program": "dft", "known_error": "In our tests its isomer shifts missed 7 measured ones by 0.12 mm/s on average, of a range of 2.5, but none was in an alloy."}, "notes": ["The parameters are for atoms at rest. They are calculated with harder PAW data than usual. Velocities are for the γ ray of 73 keV.", "The hyperfine field rests on the calculated magnetic order, leaves out its orbital and dipolar parts, which can be as large, and isn't given as a value. It has hardly been tested at this nucleus, and may be several times off.", "The isomer shift is against Ir metal, from the density at the nucleus by a straight line that is fitted to the measured shifts of 7 sites. So few sites make the known error itself unsure, and five of them are complex ions, which we calculated in salts of our own choice.", "The values leave out spin–orbit coupling.", "The remaining notes are on the crystal's structure and ground state.", "r²SCAN can give a metal moments that are too large, or that the real one lacks, and can choose the wrong order."], "caution": "The crystal's structure or ground state is in some doubt; see the notes after the results.", "structure": {"cell": {"a": 5.029}, "sites": [["Ti", "6f", 0.2499, 0, 0.5], ["Ir", "1a", 0, 0, 0], ["Zn", "1b", 0.5, 0.5, 0.5]], "relaxed_in": "r²SCAN", "starting_structure": "a calculated one from the Open Quantum Materials Database"}, "values": {"sites": {"Ir": {"isomer_shift_mm_per_s": 1.87, "quadrupole_splitting_mm_per_s": 0, "contact_hyperfine_field_T": null}}}, "ground_state": {"method": "r²SCAN", "program": "dft", "energy_above_hull_meV_per_atom": 16, "magnetic_order": "ferromagnetic", "kind_of_order_is_decided_in_this_method": false}, "notes_on_the_results": {"notes": ["At Ir the calculation gives a contact hyperfine field of −41.0 T, counted as positive along the crystal's net spin moment.", "By Löwdin's projections, Ir's d orbitals hold 8.00 electrons. These counts move charge from anions to cations, so they compare only between sites with like neighbours, and to about 0.03 electron.", "The remaining notes are on the crystal's structure and ground state.", "The magnetic order is undecided, since the lowest states are too close to rank with confidence."]}, "run_times": {"this_property": ["r²SCAN single point with electric field gradients, 2 runs (8 atoms, spin-polarised, 800 eV cutoff): 33 s (1,458 k-points) and 71 s (3,456 k-points) on 16 vCPUs (AMD EPYC).", "r²SCAN single point (8 atoms, 864 k-points, spin-polarised): 34 s on 4 vCPUs (AMD EPYC).", "Together these used 30 vCPU-minutes."]}}